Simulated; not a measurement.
{"formula": "Mn2O(PO4)", "space_group": "P-1", "property": "refractive index and optical absorption", "method": {"name": "r²SCAN+U by independent particles, moved to HSE06's gap, without excitons, local fields, phonons or spin–orbit coupling", "program": "dft", "known_error": "We have no test on magnets, and in our tests on 54 other crystals with direct gaps over 1.2 eV, it missed the refractive index measured below the gap by 3% on average."}, "notes": ["In a magnet one shift for all transitions is crude, and those within an ion's own shell, which colour many such crystals, are missing.", "The onsets share the error of HSE06's gap. In our tests on 44 magnetic insulators of 3d metals, HSE06 missed the measured gap, mostly an edge of absorption, by 0.7 eV on average, and was usually too wide.", "The remaining notes are on the crystal's structure and ground state.", "In our tests on oxides, the gap in r²SCAN with a U missed measured ones by 0.5 eV on average, and was about as often too wide as too narrow.", "r²SCAN+U can choose the wrong magnetic order, or give one to a crystal that really has none."], "values": {"refractive_index_at_long_wavelengths": 1.99, "electronic_permittivity": 3.97, "refractive_index_at_589_nm": 2.36, "refractive_index_at_589_nm_by_polarisation": {"at 15° from c": 1.77, "at 27° from b": 2.09, "at 28° from a": 3.03}, "birefringence_at_long_wavelengths": 0.505, "birefringence_at_589_nm": 1.252, "abbe_number": null, "onset_of_direct_absorption_at_1_per_μm_eV": 2.39, "onset_above_band_gap_eV": 0.15, "onset_of_direct_absorption_at_10_per_μm_eV": 2.39, "direct_absorption_at_589_nm_per_μm": 0, "efficiency_of_an_ideal_solar_cell_0.5_μm_thick_by_direct_absorption_percent": 13.4}, "structure": {"cell": {"a": 5.008, "b": 6.431, "c": 6.83, "alpha": 110.97, "beta": 100.85, "gamma": 104.27}, "sites": [["Mn", "2i", 0.1342, 0.0493, 0.2469], ["Mn", "2i", 0.3383, 0.7409, 0.8775], ["P", "2i", 0.3259, 0.6134, 0.3138], ["O", "2i", 0.0819, 0.3873, 0.2804], ["O", "2i", 0.2012, 0.729, 0.1748], ["O", "2i", 0.2734, 0.0434, 0.9636], ["O", "2i", 0.4237, 0.4529, 0.7607], ["O", "2i", 0.4366, 0.7825, 0.5595]], "relaxed_in": "r²SCAN+U (U = 1.7 eV on Mn)", "starting_structure": "a calculated one from the Materials Project"}, "ground_state": {"method": "r²SCAN+U", "program": "dft", "energy_above_hull_meV_per_atom": 33, "magnetic_order": "antiferromagnetic"}, "notes_on_the_results": {"notes": ["Every transition is moved up by 1.14 eV, which makes the least direct gap 2.39 eV, as in HSE06. The band gap in HSE06 is 2.24 eV, and without phonons nothing is absorbed between the two.", "The transition across r²SCAN+U's least direct gap is weak: its Kane energy 2|p|²/m is 0.37 eV, as a mean over polarisations. No transition at that point up to 3.0 eV higher has a mean Kane energy of 1 eV. But absorption is strong just above that gap, so the transition across the least direct gap doesn't describe the edge.", "Some polarisation reaches 1 per μm at 2.39 eV, and at 3.67 eV all of them do, a spread of 1.28 eV. The first polarisation lies at 27° from a and the last at 10° from c, 84° apart.", "Up to 9 eV, the mean ε₂, smoothed by 0.1 eV, has 5 peaks, of which the lowest in energy and the most prominent are 6.8 at 2.5 eV, 1.7 at 3.0 eV, 0.98 at 3.8 eV and 2.3 at 7.1 eV.", "The mean index doesn't rise from 656 nm to 486, where it is 2.21 and 0.90, so it has no Abbe number.", "Sunlight (AM1.5G) offers 9.9 mA/cm² above the band gap of 2.24 eV, of which a film 500 nm thick on a mirror, with no reflection at its front, absorbs 7.5 by direct transitions. With only the radiative loss of a perfect absorber with that gap, a film's efficiency would be 13.4%.", "The remaining notes are on the crystal's structure and ground state.", "Another structure of this formula, one from the Materials Project in space group P-1 too but with its atoms arranged differently, lies 32 meV per atom below the crystal."]}, "run_times": {"this_property": ["HSE06 single point with band energies (32 atoms, 18 k-points, bands at 6 k-points, spin-polarised): 87 s on 16 vCPUs (Intel Xeon).", "r²SCAN+U single point with independent-particle optics (32 atoms, 120 k-points, 256 bands, k·p interpolation between the k-points, spin-polarised): 1.9 min on 16 vCPUs (AMD EPYC).", "r²SCAN+U single point with independent-particle optics (32 atoms, 120 k-points, 1 k-point for the optics, 80 empty bands, spin-polarised): 39 s on 16 vCPUs (AMD EPYC).", "Together these used 65 vCPU-minutes."]}}